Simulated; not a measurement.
{"formula": "Tl5Al3Se8", "space_group": "P-42m", "property": "electric field gradients and quadrupole couplings", "method": {"name": "r²SCAN+rVV10", "program": "dft", "known_error": "In our tests on 74 crystals, 83 quadrupole couplings of various elements lay typically 10% from the measured ones, and within 25% four times in five, though small ones can be far off."}, "notes": ["The gradients are for atoms at rest. Vzz is the tensor's principal value of largest size. A coupling is the size of eQVzz/h, for the isotope's tabulated quadrupole moment Q (Stone, IAEA, INDC(NDS)-0833, 2021). A site's number counts its element's sites in the structure's order.", "Spin–orbit coupling is left out, which can move the gradients at and beside Tl. In our tests it moved some heavy elements' by next to nothing, and Bi's in Bi₂Se₃ by over half.", "We haven't compared a gradient at Tl1, Tl2 and Tl3 with measurement, so the known error doesn't cover it.", "The remaining notes are on the crystal's structure and ground state.", "Without spin–orbit coupling, a narrow gap in r²SCAN+rVV10 of a compound of Sb, Te, Hg or Tl can be too wide as well as too narrow.", "With spin–orbit coupling a gap in r²SCAN+rVV10 is usually too narrow, so it needn't be nearer the real one than the gap without."], "structure": {"cell": {"a": 8.072, "c": 6.521}, "sites": [["Tl", "1a", 0, 0, 0], ["Tl", "2e", 0.5, 0, 0], ["Tl", "2f", 0.5, 0, 0.5], ["Al", "1b", 0.5, 0.5, 0.5], ["Al", "1c", 0, 0, 0.5], ["Al", "1d", 0.5, 0.5, 0], ["Se", "4n", 0.1699, 0.1699, 0.2781], ["Se", "4n", 0.3423, 0.3423, 0.7513]], "relaxed_in": "r²SCAN+rVV10", "starting_structure": "a calculated one, made by putting other elements into a structure from the Materials Project or the Crystallography Open Database and relaxing it with the learned potential PET-OMat"}, "values": {"sites": {"Tl1": {"Vzz_1e21_V_per_m2": -11.3, "asymmetry": 0.0}, "Tl2": {"Vzz_1e21_V_per_m2": 2.04, "asymmetry": 0.73}, "Tl3": {"Vzz_1e21_V_per_m2": -5.16, "asymmetry": 0.3}, "Al1": {"Vzz_1e21_V_per_m2": -1.05, "asymmetry": 0.0, "Vzz_axis": "along c", "isotope": "27Al", "quadrupole_coupling_size_MHz": 3.72, "highest_NQR_line_MHz": 1.12}, "Al2": {"Vzz_1e21_V_per_m2": 0.05, "asymmetry": 0.0, "Vzz_axis": "along c", "isotope": "27Al", "quadrupole_coupling_size_MHz": 0.177, "highest_NQR_line_MHz": 0.053}, "Al3": {"Vzz_1e21_V_per_m2": -1.0, "asymmetry": 0.0, "Vzz_axis": "along c", "isotope": "27Al", "quadrupole_coupling_size_MHz": 3.56, "highest_NQR_line_MHz": 1.07}, "Se1": {"Vzz_1e21_V_per_m2": 18.0, "asymmetry": 0.78}, "Se2": {"Vzz_1e21_V_per_m2": 11.6, "asymmetry": 0.66}}}, "ground_state": {"method": "r²SCAN+rVV10", "program": "dft", "energy_above_hull_meV_per_atom": 12, "magnetic_order": "none"}, "notes_on_the_results": {"notes": ["By Löwdin's projections, Al1's p orbital along the axis of Vzz holds 0.54 electrons, and the two across it 0.54 each on average; Al2's p orbital along the axis of Vzz holds 0.52 electrons, and the two across it 0.56 each on average; Al3's p orbital along the axis of Vzz holds 0.55 electrons, and the two across it 0.55 each on average. These counts move charge from anions to cations, so they compare only between sites with like neighbours, and to about 0.03 electron. In our tests an imbalance of under 0.2 electron followed the gradient poorly."]}, "run_times": {"this_property": ["r²SCAN+rVV10 single point with electric field gradients (16 atoms, 96 k-points): 39 s on 4 vCPUs (Intel Xeon).", "r²SCAN+rVV10 single point (16 atoms, 96 k-points): 74 s on 4 vCPUs (Intel Xeon).", "Together these used 7.5 vCPU-minutes."]}}